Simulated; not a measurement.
{"formula": "Y6WO12", "space_group": "R-3", "property": "vacancy", "of": {"defect": "O vacancy", "site": ["O", "18f", 0.0377, 0.1825, 0.8878], "charge": 0}, "method": {"name": "r²SCAN supercell, relaxed in a fixed cell", "program": "dft", "known_error": "In 25 pure metals the vacancy's energy was 0.3 eV from the measured one on average and up to 1.1 eV off, and O's in twelve oxides 0.8 eV and up to 1.9; no alloy or metallic compound was checked, and of magnetic compounds only two oxides, whose O vacancies were 0.3 and 0.9 eV too high."}, "notes": ["It is in a supercell of 114 atoms that repeats every 11.7 Å.", "In the compound the chemical potential of O is at most its element's, and wherever it is lower, the vacancy costs less by as much.", "Only the neutral defect was calculated, though in a crystal with a gap a charged one may cost less.", "An element's sites are numbered in the order in which the structure lists them.", "The values leave out spin–orbit coupling.", "The remaining notes are on the crystal's structure and ground state.", "In a wide-gap oxide of Ti, V, Nb, Ta, Mo or W, the gap in r²SCAN is typically 0 to 15% below the measured edge of absorption, by our tests."], "structure": {"cell": {"a": 9.762, "c": 9.323}, "sites": [["Y", "18f", 0.0419, 0.2546, 0.6439], ["W", "3a", 0, 0, 0], ["O", "18f", 0.0318, 0.2234, 0.4002], ["O", "18f", 0.0377, 0.1825, 0.8878]], "relaxed_in": "r²SCAN", "starting_structure": "a measured one from the Crystallography Open Database"}, "values": {"formation_energy_with_its_atom_put_in_its_element_eV": 6.12, "the_same_with_no_atom_moved_eV": 6.7, "element_as": "O₂ molecules", "change_of_net_moment_muB": 0.0}, "ground_state": {"method": "r²SCAN", "program": "dft", "energy_above_hull_meV_per_atom": 0, "magnetic_order": "none"}, "notes_on_the_results": {"notes": ["Of the sites that DFT relaxed, the cheapest is O2.", "Relaxing moves the nearest atom, W, by 0.15 Å outwards.", "The crystal's gap in r²SCAN is 3.49 eV, and the vacancy leaves 2.0 electrons in it, about 2.7 eV above the valence band.", "A learned potential (PET-OMat) gave DFT its first guesses, and found no other low minimum by pushing the atoms around this vacancy. Also relaxed: O1, 0.25 eV higher (its largest move is Y's 0.25 Å and its highest filled level lies about 3.0 eV above the valence band)."]}, "run_times": {"this_property": ["The learned potential PET-OMat, relaxations of a supercell with a vacancy (113 atoms, 2 defect positions): 87 s on 16 vCPUs (AMD EPYC).", "r²SCAN relaxation in a fixed cell, 4 runs (4 k-points): from 6.5 min (114 atoms, 5 steps) to 53 min (113 atoms, spin-polarised, 13 steps) on 16 vCPUs, summing to 80 min.", "r²SCAN single point (113 atoms, 4 k-points, spin-polarised): 5.5 min on 32 vCPUs (Intel Xeon).", "r²SCAN single point, 7 runs (113 atoms): from 55 s (4 k-points) to 9.8 min (4 k-points, spin-polarised) on 16 vCPUs, summing to 46 min.", "r²SCAN single point, 2 runs (19 atoms): 12 s (24 k-points) and 23 s (72 k-points) on 4 vCPUs (Intel Xeon).", "Together these used 37 vCPU-hours.", "Its runs, timed or not, include those on the perfect crystal, but not any shared ones behind its element's energy."]}}